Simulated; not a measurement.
{"formula": "LiTlRuBr6", "space_group": "P312", "property": "orbital make-up of the electronic states", "method": {"name": "r²SCAN+rVV10, with Löwdin's projections of the states", "program": "our DFT code", "known_error": "In our tests on 61 crystals, our DFT code and VASP agreed within 0.05 eV on a centre and 1 point on a share nine times in ten, but another choice of orbitals often changes a share by 10 to 60% of itself, and typically moves a centre by 0.1 eV, or by 0.3 for an early metal's d and 0.7 for a metal's p."}, "notes": ["Our DFT code projects the states on free atoms' orbitals, made orthogonal by Löwdin's method, and our own script averages over energy, so counts and shares are approximate.", "A shell's centre is the mean energy of the middle 80% of its filled states, over all its element's atoms, and its marks are the means around their 10% and 90% points. Its count includes its share of the bonds, so a formally empty shell has one too.", "Energies are from the valence-band top, and states are counted down to −12 eV, or −17 for Tl 6s, Tl 6p and Br 4p. A shell may have gaps between its marks, so its centre is a mean and needn't be a level. Weight in a distant band can pull a mark far out, and the centre too.", "The shares of the highest filled and the lowest empty state are means over any states that are degenerate with them. Those within 0.3 eV can differ, since a flatter band nearby can outweigh that state.", "The rest of the states lies in shells that aren't named, such as most elements' outer s, or in no orbital, as between the atoms. Most metals' empty p shells aren't projected on, so their neighbours' counts and shares take in part of that weight.", "These states are calculated without spin–orbit coupling, which would split Br 4p and Tl 6p.", "The remaining notes are on the crystal's structure and ground state.", "Without a U, the gap in r²SCAN+rVV10 of a compound with moments on an open d shell can be several times too narrow.", "The magnetic orders were compared without spin–orbit coupling, which is strong on Ru, and can change which is lowest.", "r²SCAN+rVV10 can choose the wrong magnetic order, or give one to a crystal that really has none."], "values": {"filled_shells": {"Tl 6s": {"electrons_per_atom": 1.9, "centre_eV": -3.88, "lower_mark_eV": -5.5, "upper_mark_eV": -0.5}, "Tl 6p": {"electrons_per_atom": 0.9, "centre_eV": null, "lower_mark_eV": null, "upper_mark_eV": -1.4}, "Ru 4d": {"electrons_per_atom": 6.5, "centre_eV": -2.98, "lower_mark_eV": -4.5, "upper_mark_eV": -0.3}, "Br 4p": {"electrons_per_atom": 5.3, "centre_eV": -2.38, "lower_mark_eV": -4.4, "upper_mark_eV": -0.9}}, "shares_within_0.3_eV_of_the_valence_band_top_percent": {"Ru 4d": 57, "Br 4p": 39, "Tl 6s": 2, "Tl 6p": 1, "the rest": 1}, "shares_within_0.3_eV_of_the_conduction_band_bottom_percent": {"Ru 4d": 64, "Br 4p": 31, "Tl 6s": 2, "Tl 6p": 2, "the rest": 1}, "shares_of_the_highest_filled_state_percent": {"Ru 4d": 58, "Br 4p": 41, "Tl 6p": 1, "the rest": 1}, "shares_of_the_lowest_empty_state_percent": {"Ru 4d": 70, "Br 4p": 26, "Tl 6p": 2, "the rest": 1}}, "structure": {"cell": {"a": 6.729, "c": 6.768}, "sites": [["Li", "1a", 0, 0, 0], ["Tl", "1d", "1/3", "2/3", 0.5], ["Ru", "1e", "2/3", "1/3", 0], ["Br", "6l", 0.3522, 0.0501, 0.7841]], "relaxed_in": "r²SCAN+rVV10", "starting_structure": "a calculated one from the Alexandria database"}, "ground_state": {"method": "r²SCAN+rVV10", "program": "our DFT code", "energy_above_hull_meV_per_atom": 55, "magnetic_order": "antiferromagnetic"}, "notes_on_the_results": {"notes": ["Part of Tl 6p lies far down, among the s bands, which pull its lower mark down to −14.7 eV, and can pull its centre too, which comes out at −5.22 eV, so neither is given as a value."]}, "run_times": {"this_property": ["Our DFT code, r²SCAN+rVV10 single point with density of states (18 atoms, 75 k-points, 400-point k-mesh for the density of states, spin-polarised): 74 s on 16 vCPUs (Intel Xeon)."]}}